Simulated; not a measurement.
{"formula": "Lu3AlO6", "space_group": "Cmc2_1", "property": "point defect", "of": {"defect": "interstitial O"}, "method": {"name": "r²SCAN supercell at one k-point, searched from several starting structures in PBEsol, corrected for its size, and set against HSE06's band edges", "program": "VASP 6.6.1, with our DFT code for the band edges and the permittivity, and pydefect 0.10.1 for the correction"}, "notes": ["Charges from +2 to −2 were calculated, in a supercell of 80 atoms whose images lie 10.1 Å apart. There, at one mean-value k-point, away from Γ, VASP relaxed 18 defect structures with PBEsol, and then, with r²SCAN, the best at each charge that the defect held. A relaxation stops, often at its first step in the second functional, once it is predicted to gain under 4 meV more in the first or 8 meV in the second, and that gain is counted. One that runs out of steps may have up to 50 meV left. The size correction (after Kumagai and Oba) uses a static permittivity of 12.8 to 13.6 by axis.", "Each charge's spin was chosen at a k-point that splits degenerate levels, and in PBEsol unless another came close there, so a higher one may be the true one. Only its likeliest places were calculated, so a lower one may have been missed. Only the nearest neighbours are listed, so longer bonds may be left out.", "The remaining notes are on the crystal's structure and ground state.", "The gap in r²SCAN is typically 20 to 30% too narrow, by our tests."], "caution": "Some of these results are doubtful; see the notes after them.", "values": {"stable_charges": null, "transition_levels": null, "formation_energy_with_fermi_level_at_valence_band_top_eV": null, "formation_energy_with_fermi_level_in_mid_gap_eV": null}, "structure": {"cell": {"a": 8.642, "b": 10.806, "c": 5.269}, "sites": [["Lu", "4a", 0, 0.1023, 0], ["Lu", "8b", 0.192, 0.3947, 0.0486], ["Al", "4a", 0, 0.3049, 0.5818], ["O", "4a", 0, 0.2852, 0.2499], ["O", "4a", 0, 0.4572, 0.7091], ["O", "8b", 0.1553, 0.2367, 0.7508], ["O", "8b", 0.1609, 0.0178, 0.2749]], "relaxed_in": "r²SCAN", "starting_structure": "a calculated one from the Materials Project"}, "ground_state": {"method": "r²SCAN", "program": "our DFT code", "energy_above_hull_meV_per_atom": 30, "magnetic_order": "none"}, "notes_on_the_results": {"notes": ["The band edges are HSE06's, by our DFT code, 5.8 eV apart. Aligned by the mean electrostatic potential, HSE06's valence-band top lies 0.89 eV below r²SCAN's, and its conduction-band bottom 0.22 eV above r²SCAN's, whose gap is 4.67 eV with the supercell's settings. Unless it is said below, a deep level stays put while those edges move, so its depth changes by that edge's shift.", "The defect's levels aren't settled, since r²SCAN puts Lu's 4f levels so high that they make much of the valence-band top, and would take a hole that belongs elsewhere.", "What follows is what came out all the same, and none of it is settled. As the Fermi level rises through the gap, the defect's charge goes from +2 to +1, then 0, then −2. (+2/+1) lies 0.35 eV above the valence-band top and 5.44 eV below the conduction-band bottom. (+1/0) lies 0.89 eV above the valence-band top and 4.91 eV below the conduction-band bottom. (0/−2) lies 2.29 eV above the valence-band top and 3.50 eV below the conduction-band bottom. It takes more than one electron at once, but there the charge −1 lies 0.06 eV higher, so near that a negative U isn't shown.", "At a charge of −2, it has 1 Al at 1.81 Å and 5 Lu at 2.33 to 2.71 Å. At a charge of 0, it has 1 O at 1.49 Å. At a charge of +1, with one unpaired electron and 61% of the atoms' spin on two O, it has 1 O at 1.41 Å. At a charge of +2, it has 2 O at 1.47 to 1.52 Å.", "Formation energy, not settled: 1.77 eV with the Fermi level in mid-gap (1.74 eV at the valence-band top and −4.02 eV at the conduction-band bottom), under the conditions of growth that favour the defect most, with a chemical potential, counted from the element at 0 K, of −1.10 eV for O, in equilibrium with O₂ gas at 1000 K and 1 bar. Under the conditions that favour it least, it costs 4.43 eV more. Where the energy is below zero, the defect would form until it had moved the Fermi level. These energies put the crystal 30 meV per atom above its competing phases of other formulas, which is within the functional's error, so it is taken as level with them, which narrows the chemical potentials' range or fixes them.", "At a charge of 0 the defect can capture an electron from the conduction-band bottom, which frees 3.44 eV. Its luminescence isn't settled, since its levels aren't, so these numbers are only for information. The atoms then rearrange, by 19.8 amu^½ Å in mass-weighted distance, and give 3.93 eV to phonons, which is more than that, so it gives off no light. Of that relaxation, 0.24 eV is the correction for the cell's size, mostly for the ions' polarisation beyond it. The motion and its forces are only those within the cell. An atom moves by 1.5 Å or more, so that distance is too long if a like site lies nearer. By the forces that set off that motion, the phonons' mean energy is 25 meV, and so the Huang–Rhys factor is 158. The two states' parabolas cross 0.02 eV up, which is the classical barrier to capture without light. Any error in HSE06's gap passes into these energies. This capture is at the level (0/−1), 2.35 eV above the valence-band top and 3.44 eV below the conduction-band bottom. That isn't among the levels above, since the state at a charge of −1 misses being stable by 0.06 eV where it comes nearest. In that state, with one unpaired electron and 58% of the atoms' spin on one O, it has 1 Al at 1.86 Å, 1 O at 2.21 Å and 4 Lu at 2.39 to 2.74 Å."], "on_the_method": {"known_error": "This sort of defect wasn't checked systematically, but donors' levels deeper than 0.1 eV were 0.4 eV from measured ones on average, and anion vacancies' 0.6 eV; formation energies were 0.5 eV off for Schottky and Frenkel pairs, nearly all in halides, and a like calculation of neutral oxygen vacancies was 0.8 eV off."}}, "run_times": {"this_property": ["Our DFT code, r²SCAN single point (20 atoms, 48 k-points): 12 s on 4 vCPUs (AMD EPYC).", "Our DFT code, HSE06 single point with band energies (20 atoms, 36 k-points, bands at 1 k-point): 77 s on 16 vCPUs (AMD EPYC).", "Our DFT code, r²SCAN single point with band energies (20 atoms, 90 k-points, bands at 4 k-points): 28 s on 4 vCPUs (AMD EPYC).", "Our DFT code, r²SCAN DFPT Γ-point phonons, permittivity and Born charges with their ground state (20 atoms, 48 k-points, further k-points of its own for the field's response): 64 s on 16 vCPUs (AMD EPYC).", "pydefect, finite-size charge corrections, 17 runs: 2 to 4 s each on 4 vCPUs (AMD EPYC), summing to 47 s.", "Its runs, timed or not, include those on the perfect crystal, and any on an element, but not those behind its hull of competing phases."]}}